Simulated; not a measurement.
{"series": "Capture at the levels of O_Si in silicon", "what_changes": "the charge", "about": "These values are gathered from the members' own records, and the series may have further members that aren't given here. A pair of members is compared in the methods that have both. The methods disagree on it if two put it in opposite orders, each by more than any stated margin, and it's otherwise too close to tell if one is within that margin. Signs are counted likewise. A percentage is null where the mean size is within the margin. Agreement between methods doesn't show that they're right.", "quantities": [{"quantity": "the level above the valence band, in eV", "methods_and_checks": ["DFT, in supercells of 120 to 224 sites, with the screened hybrid HSE06, r²SCAN with 1/ε∞ of exact exchange (DD-r²SCAN), the middle-range hybrid HISS and plain r²SCAN. Each has its own band edges and its own curves, along the line between the two charges' minima. A small v is a vacancy. HSE06's levels passed their lab check, missing 55 measured ones, mostly in Si, Ge and GaN, by 0.13 eV on average (10% of the gap), while HISS's and r²SCAN's failed it. HSE06's differences within a host missed by 0.14 eV, nearly their own mean size, its only three in oxides were about 0.4 eV too shallow, and no gate oxide or silicon nitride was checked."], "members": [{"member": "(+1/0)", "note": "Its own record has further notes. In O_Si(0), O has left its site. It's outside the gap in r²SCAN.", "HSE06": 0.09, "DD-r²SCAN": 0.09, "HISS": 0.36, "r²SCAN": -0.1}, {"member": "(0/-1)", "note": "Its own record has further notes. In O_Si(0), O has left its site. In O_Si(-1), O has left its site.", "HSE06": 0.88, "DD-r²SCAN": 0.8, "HISS": 1.02, "r²SCAN": 0.62}], "agreement": {"margin": 0.03, "all methods": {"on_each_pair's_order": {"disagree": 0}}, "DD-r²SCAN against HSE06": {"on_each_member's_sign": {"agree": 2, "disagree": 0}, "on_each_pair's_order": {"disagree": 0}, "mean_difference": -0.04, "mean_absolute_difference_as_percent_of_the_mean_size": 8.2, "mean_absolute_difference_in_changes_between_members_as_percent_of_their_mean_size": 10.1}, "HISS against HSE06": {"on_each_member's_sign": {"agree": 2, "disagree": 0}, "on_each_pair's_order": {"disagree": 0}, "mean_difference": 0.205, "mean_absolute_difference_as_percent_of_the_mean_size": 42.3, "mean_absolute_difference_in_changes_between_members_as_percent_of_their_mean_size": 16.5}, "r²SCAN against HSE06": {"on_each_pair's_order": {"disagree": 0}, "mean_difference": -0.225, "mean_absolute_difference_as_percent_of_the_mean_size": 46.4, "mean_absolute_difference_in_changes_between_members_as_percent_of_their_mean_size": 8.9}}}, {"quantity": "the mean of the two charges' relaxation energies, in eV", "methods_and_checks": ["DFT, in supercells of 120 to 224 sites, with the screened hybrid HSE06, r²SCAN with 1/ε∞ of exact exchange (DD-r²SCAN), the middle-range hybrid HISS and plain r²SCAN. Each has its own band edges and its own curves, along the line between the two charges' minima. A small v is a vacancy. These missed their lab check: 20 in HSE06, mostly in GaN, were too large by 0.17 eV on average (53% of their mean), as an offset and not a factor, though changes within a host were good to 28%."], "members": [{"member": "(+1/0)", "note": "Its own record has further notes. In O_Si(0), O has left its site. HSE06's, DD-r²SCAN's, HISS's and r²SCAN's rest on an extended curve.", "DD-r²SCAN": 0.41, "HISS": 0.57}, {"member": "(0/-1)", "note": "Its own record has further notes. In O_Si(0), O has left its site. In O_Si(-1), O has left its site.", "HSE06": 0.16, "DD-r²SCAN": 0.13, "HISS": 0.18}]}, {"quantity": "the classical barrier to capturing a hole, in eV, where the level is in the gap and the curves give one under 2.5", "methods_and_checks": ["DFT, in supercells of 120 to 224 sites, with the screened hybrid HSE06, r²SCAN with 1/ε∞ of exact exchange (DD-r²SCAN), the middle-range hybrid HISS and plain r²SCAN. Each has its own band edges and its own curves, along the line between the two charges' minima. A small v is a vacancy. These missed their lab check: half of 16 in HSE06 were 0.12 to 2.3 eV where the measured activation energy is under 0.09, so a high one doesn't show that the real capture is slow."], "members": [{"member": "(+1/0)", "note": "Its own record has further notes. In O_Si(0), O has left its site.", "DD-r²SCAN": 0.08, "HISS": 0.05}, {"member": "(0/-1)", "note": "Its own record has further notes. In O_Si(0), O has left its site. In O_Si(-1), O has left its site. HSE06's is over 2.5. r²SCAN's rests on an extended curve."}]}]}